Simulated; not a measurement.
{"material": "Ir(111) on ZrSi(111) (FeB structure)", "family": "metal films on ceramics with which they would react", "design": {"metal": "Ir(111)", "substrate": "ZrSi(111)"}, "interface": "Ir(111) on ZrSi(111) (FeB structure)", "metal_structure": "fcc", "model": "A clean film on a clean face, at 0 K. It is strained to a common cell with at least six of its atoms to a layer, and never to a smaller one or a multiple of that, even where the two lattices match, so it usually meets the face at many different sites. The work of adhesion is the work to part them, or twice the metal's surface energy if that is less. The contact angle follows from it by the Young–Dupré equation.", "method": "r²SCAN+rVV10 with PAW at 450 eV, in the DFT code. The learned potential PET-MAD searched for the face's reconstruction and the film's placing, and DFT relaxed the lowest that it found, with the ceramic's lower half held and the film's outer layers rigid. There is no dipole correction. Each material's crystal and surface energy, and an insulator's band edges, were calculated once beforehand, and aren't among this design's timed runs.", "check_against_measurements": {"summary": "This method failed its check. On 45 pairs that would react, changes in the work of adhesion were 1.3 J/m² from those of liquid drops, mostly read at second hand, where 0.45 was allowed and predicting none gives 0.94. Under half of the large changes had the right sign. The drops' works were divided by 0.78, for temperature. A real drop lies on the products of its reaction, while this film lies on the unreacted crystal. The angle was not scored, and the height and any barrier are unchecked.", "properties": {}}, "work_of_adhesion_J_per_m2": 4.51, "work_to_part_J_per_m2": 4.51, "work_to_part_before_sides_relax_J_per_m2": 5.46, "work_to_part_by_PET_MAD_J_per_m2": 3.93, "given_back_as_sides_relax_J_per_m2": {"film": 0.71, "ceramic": 0.24}, "contact_angle_degrees": 56, "metal_surface_energy_J_per_m2": 2.91, "ceramic_surface_energy_mean_of_both_faces_J_per_m2": 2.1, "first_layer_above_highest_ceramic_atom_angstrom": 1.35, "first_layer_to_nearest_ceramic_atom": {"Ir–Si": {"least_angstrom": 2.2, "mean_angstrom": 2.54, "film_atoms": 15, "film_atoms_near_the_least": 11, "near_means_within_angstrom": 0.35}, "Ir–Zr": {"least_angstrom": 2.57, "mean_angstrom": 2.84, "film_atoms": 15, "film_atoms_near_the_least": 10, "near_means_within_angstrom": 0.35}}, "in_the_top_angstrom_of_a_cell_of_the_bare_face": "2 Si and 1 Zr", "area_angstrom2": 99.6, "film_principal_strains": [0.07, -0.0249], "angle_as_laid_between_film_shortest_in_plane_bond_and_face_shortest_repeat_degrees": 10.5, "k_mesh": [3, 2, 1], "crystals": ["ZrSi is indexed in Pnma, with a = 6.993 Å, b = 3.785 Å, c = 5.306 Å, as DFT relaxed it. It started from the Materials Project's entry mp-893, which PET-MAD relaxed first."], "structure_relaxed_by_PET_MAD": {"cell_angstrom": [[-7.952, 0.0, 0.0], [3.604, -12.528, 0.0], [0.0, 0.0, 26.838]], "elements": ["Si", "Si", "Zr", "Zr", "Si", "Si", "Zr", "Zr", "Zr", "Zr", "Si", "Si", "Zr", "Zr", "Si", "Si", "Si", "Si", "Zr", "Zr", "Si", "Si", "Zr", "Zr", "Zr", "Zr", "Si", "Si", "Zr", "Zr", "Si", "Si", "Si", "Si", "Zr", "Zr", "Si", "Si", "Zr", "Zr", "Zr", "Zr", "Si", "Si", "Zr", "Zr", "Si", "Si", "Ir", "Ir", "Ir", "Ir", "Ir", "Ir", "Ir", "Ir", "Ir", "Ir", "Ir", "Ir", "Ir", "Ir", "Ir", "Ir", "Ir", "Ir", "Ir", "Ir", "Ir", "Ir", "Ir", "Ir", "Ir", "Ir", "Ir", "Ir", "Ir", "Ir", "Ir", "Ir", "Ir", "Ir", "Ir", "Ir", "Ir", "Ir", "Ir", "Ir", "Ir", "Ir", "Ir", "Ir", "Ir", "Ir", "Ir", "Ir", "Ir", "Ir", "Ir", "Ir", "Ir", "Ir", "Ir", "Ir", "Ir", "Ir", "Ir", "Ir"], "positions_angstrom": [[-1.651, -0.516, 5.5], [0.151, -6.78, 5.5], [-4.224, -0.009, 6.171], [-2.422, -6.273, 6.171], [-4.617, -4.731, 6.109], [-2.815, -10.995, 6.109], [-2.462, -2.905, 6.548], [-0.66, -9.169, 6.548], [0.643, -4.364, 6.793], [2.445, -10.628, 6.793], [-5.14, -2.494, 6.846], [-3.339, -8.758, 6.846], [-7.369, -0.874, 7.169], [-5.567, -7.138, 7.169], [-2.014, -0.578, 7.834], [-0.212, -6.841, 7.834], [-1.596, -4.846, 8.235], [0.206, -11.11, 8.235], [-4.246, -4.543, 8.864], [-2.444, -10.807, 8.864], [-6.489, -2.975, 8.987], [-4.688, -9.238, 8.987], [-4.234, -1.149, 9.283], [-2.432, -7.413, 9.283], [-1.146, -2.496, 9.575], [0.656, -8.768, 9.574], [-6.856, -0.722, 9.895], [-5.05, -7.005, 9.844], [0.71, -5.394, 10.028], [2.46, -11.675, 10.083], [-1.975, -5.086, 10.546], [-0.218, -11.394, 10.573], [-3.377, -3.164, 11.001], [-1.605, -9.329, 10.99], [-5.912, -2.67, 11.905], [-4.25, -9.058, 11.798], [-0.242, -1.118, 11.921], [1.569, -7.447, 11.895], [-4.119, -5.824, 12.131], [-2.423, -11.845, 12.156], [-3.023, -0.836, 12.414], [-1.018, -6.881, 12.33], [1.237, -5.186, 12.746], [2.83, -11.43, 12.937], [-0.97, -3.685, 12.595], [0.636, -9.944, 12.579], [-3.525, -3.494, 13.342], [-1.981, -9.162, 13.278], [-0.99, -14.91, 14.918], [-3.454, -15.522, 14.573], [-1.826, -17.707, 14.702], [-0.545, -20.227, 14.644], [0.346, -23.005, 14.593], [-1.552, -12.487, 14.624], [-6.15, -14.923, 14.756], [-4.538, -17.875, 14.704], [-3.218, -20.11, 14.354], [-2.134, -22.422, 14.77], [-4.209, -13.059, 14.355], [0.832, -17.814, 14.629], [2.102, -20.109, 14.91], [-4.832, -22.588, 14.898], [-6.815, -12.316, 14.747], [-0.301, -13.352, 16.962], [-2.997, -13.666, 16.8], [-1.925, -16.18, 16.972], [-0.561, -18.532, 16.944], [0.663, -21.078, 16.955], [1.833, -23.629, 16.973], [-5.624, -13.396, 16.947], [-4.583, -15.975, 16.968], [-3.223, -18.541, 16.964], [-1.961, -20.935, 16.953], [-0.757, -23.464, 17.005], [0.718, -16.001, 16.939], [-5.884, -18.449, 16.996], [-4.624, -20.956, 17.013], [-3.395, -23.416, 17.018], [-0.379, -11.845, 19.124], [-3.03, -11.845, 19.124], [-1.779, -14.35, 19.124], [-0.528, -16.856, 19.124], [0.722, -19.362, 19.124], [1.973, -21.867, 19.124], [-5.681, -11.845, 19.124], [-4.43, -14.35, 19.124], [-3.179, -16.856, 19.124], [-1.928, -19.362, 19.124], [-0.677, -21.867, 19.124], [-7.081, -14.35, 19.124], [-5.83, -16.856, 19.124], [-4.579, -19.362, 19.124], [-3.328, -21.867, 19.124], [-0.479, -15.186, 21.338], [-3.129, -15.186, 21.338], [-1.879, -17.691, 21.338], [-0.628, -20.197, 21.338], [0.623, -22.702, 21.338], [-1.73, -12.68, 21.338], [-5.78, -15.186, 21.338], [-4.529, -17.691, 21.338], [-3.278, -20.197, 21.338], [-2.028, -22.702, 21.338], [-4.38, -12.68, 21.338], [0.772, -17.691, 21.338], [2.023, -20.197, 21.338], [-4.678, -22.702, 21.338], [-7.031, -12.68, 21.338]]}, "structure_relaxed_by_DFT": {"cell_angstrom": [[-7.952, 0.0, 0.0], [3.604, -12.528, 0.0], [0.0, 0.0, 26.838]], "elements": ["Si", "Si", "Zr", "Zr", "Si", "Si", "Zr", "Zr", "Zr", "Zr", "Si", "Si", "Zr", "Zr", "Si", "Si", "Si", "Si", "Zr", "Zr", "Si", "Si", "Zr", "Zr", "Zr", "Zr", "Si", "Si", "Zr", "Zr", "Si", "Si", "Si", "Si", "Zr", "Zr", "Si", "Si", "Zr", "Zr", "Zr", "Zr", "Si", "Si", "Zr", "Zr", "Si", "Si", "Ir", "Ir", "Ir", "Ir", "Ir", "Ir", "Ir", "Ir", "Ir", "Ir", "Ir", "Ir", "Ir", "Ir", "Ir", "Ir", "Ir", "Ir", "Ir", "Ir", "Ir", "Ir", "Ir", "Ir", "Ir", "Ir", "Ir", "Ir", "Ir", "Ir", "Ir", "Ir", "Ir", "Ir", "Ir", "Ir", "Ir", "Ir", "Ir", "Ir", "Ir", "Ir", "Ir", "Ir", "Ir", "Ir", "Ir", "Ir", "Ir", "Ir", "Ir", "Ir", "Ir", "Ir", "Ir", "Ir", "Ir", "Ir", "Ir", "Ir"], "positions_angstrom": [[-1.651, -0.516, 5.5], [0.151, -6.78, 5.5], [-4.224, -0.009, 6.171], [-2.422, -6.273, 6.171], [-4.617, -4.731, 6.109], [-2.815, -10.995, 6.109], [-2.462, -2.905, 6.548], [-0.66, -9.169, 6.548], [0.643, -4.364, 6.793], [2.445, -10.628, 6.793], [-5.14, -2.494, 6.846], [-3.339, -8.758, 6.846], [-7.369, -0.874, 7.169], [-5.567, -7.138, 7.169], [-2.014, -0.578, 7.834], [-0.212, -6.841, 7.834], [-1.596, -4.846, 8.235], [0.206, -11.11, 8.235], [-4.246, -4.543, 8.864], [-2.444, -10.807, 8.864], [-6.489, -2.975, 8.987], [-4.688, -9.238, 8.987], [-4.234, -1.149, 9.283], [-2.432, -7.413, 9.283], [-1.146, -2.503, 9.574], [0.655, -8.766, 9.575], [-6.853, -0.714, 9.9], [-5.044, -7.002, 9.84], [0.701, -5.393, 10.032], [2.451, -11.672, 10.078], [-1.996, -5.08, 10.542], [-0.234, -11.374, 10.574], [-3.404, -3.155, 11.002], [-1.62, -9.324, 11.001], [-5.926, -2.647, 11.98], [-4.268, -9.042, 11.808], [-0.273, -1.107, 11.891], [1.536, -7.442, 11.888], [-4.14, -5.825, 12.126], [-2.433, -11.838, 12.15], [-3.047, -0.848, 12.417], [-1.066, -6.892, 12.335], [1.225, -5.181, 12.743], [2.805, -11.436, 12.912], [-0.977, -3.687, 12.588], [0.634, -9.93, 12.574], [-3.514, -3.514, 13.32], [-2.018, -9.175, 13.288], [-0.962, -14.962, 14.92], [-3.433, -15.515, 14.584], [-1.827, -17.696, 14.698], [-0.548, -20.244, 14.575], [0.366, -23.042, 14.639], [-1.538, -12.518, 14.627], [-6.13, -14.944, 14.756], [-4.544, -17.874, 14.69], [-3.26, -20.178, 14.342], [-2.126, -22.455, 14.767], [-4.154, -13.078, 14.272], [0.816, -17.831, 14.649], [2.082, -20.112, 14.909], [-4.834, -22.607, 14.886], [-6.806, -12.348, 14.742], [-0.309, -13.359, 16.934], [-3.024, -13.604, 16.806], [-1.938, -16.15, 16.969], [-0.569, -18.521, 16.911], [0.657, -21.084, 16.936], [1.822, -23.633, 16.948], [-5.646, -13.404, 16.941], [-4.596, -15.952, 16.964], [-3.224, -18.517, 16.952], [-1.956, -20.912, 16.904], [-0.781, -23.459, 16.998], [0.705, -16.022, 16.906], [-5.884, -18.428, 16.974], [-4.611, -20.954, 16.989], [-3.416, -23.432, 17.004], [-0.386, -11.861, 19.093], [-3.037, -11.861, 19.093], [-1.786, -14.366, 19.093], [-0.535, -16.872, 19.093], [0.716, -19.378, 19.093], [1.967, -21.883, 19.093], [-5.688, -11.861, 19.093], [-4.437, -14.366, 19.093], [-3.186, -16.872, 19.093], [-1.935, -19.378, 19.093], [-0.684, -21.883, 19.093], [-7.087, -14.366, 19.093], [-5.836, -16.872, 19.093], [-4.586, -19.378, 19.093], [-3.335, -21.883, 19.093], [-0.485, -15.202, 21.307], [-3.136, -15.202, 21.307], [-1.885, -17.707, 21.307], [-0.634, -20.213, 21.307], [0.616, -22.718, 21.307], [-1.736, -12.696, 21.307], [-5.787, -15.202, 21.307], [-4.536, -17.707, 21.307], [-3.285, -20.213, 21.307], [-2.034, -22.718, 21.307], [-4.387, -12.696, 21.307], [0.766, -17.707, 21.307], [2.016, -20.213, 21.307], [-4.685, -22.718, 21.307], [-7.038, -12.696, 21.307]]}, "notes_on_the_results": {"warnings": ["The ceramic itself would cleave for less than the work of adhesion, at 4.20 J/m².", "By PET-MAD's energies of known phases, these two would react, by 0.45 eV an atom. This is their contact before any new phase has grown."]}, "run_times": ["search of a film's placings with PET-MAD (108 atoms): 123 s on 16 vCPUs (AMD EPYC).", "r²SCAN+rVV10 relaxation of a slab, 5 runs (48 to 108 atoms): 34 to 838 s each on 16 vCPUs (Intel Xeon)."]}